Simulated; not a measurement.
{"formula": "NbPd2Au", "space_group": "Pm", "property": "orbital make-up of the electronic states", "method": {"name": "r²SCAN, with Löwdin's projections of the states", "program": "our DFT code", "known_error": "In our tests on 61 crystals, our DFT code and VASP agreed within 0.05 eV on a centre and 1 point on a share nine times in ten, but another choice of orbitals often changes a share by 10 to 60% of itself, and typically moves a centre by 0.1 eV, or by 0.3 for an early metal's d and 0.7 for a metal's p."}, "notes": ["Our DFT code projects the states on free atoms' orbitals, made orthogonal by Löwdin's method, and our own script averages over energy, so counts and shares are approximate.", "A shell's centre is the mean energy of the middle 80% of its filled states, over all its element's atoms, and its marks are the means around their 10% and 90% points. Its count includes its share of the bonds, so a formally empty shell has one too.", "Energies are from the Fermi level, and states are counted down to −12 eV, or −17 for Nb 4d. A shell may have gaps between its marks, so its centre is a mean and needn't be a level. Weight in a distant band can pull a mark far out, and the centre too.", "Densities of states are of both spins, and are converged to about 5%, except beside narrow peaks and in dips. Those at the Fermi level are averaged over about 0.1 eV, so beside a steep edge they take in its tail.", "The rest of the states lies in shells that aren't named, such as most elements' outer s, or in no orbital, as between the atoms. Most metals' empty p shells aren't projected on, so their neighbours' counts and shares take in part of that weight.", "These states are calculated without spin–orbit coupling, which would split Au 5d."], "values": {"filled_shells": {"Nb 4d": {"electrons_per_atom": 4.1, "centre_eV": -2.92, "lower_mark_eV": -6.2, "upper_mark_eV": -0.4}, "Pd 4d": {"electrons_per_atom": 9.2, "centre_eV": -3.43, "lower_mark_eV": -5.5, "upper_mark_eV": -1.7}, "Au 5d": {"electrons_per_atom": 9.5, "centre_eV": -5.41, "lower_mark_eV": -6.6, "upper_mark_eV": -2.8}}, "states_at_the_fermi_level_per_eV_per_atom": 0.57, "mean_states_per_eV_per_atom_in_ranges_from_the_fermi_level": {"−1.5 to 0 eV": 0.54, "−0.3 to 0 eV": 0.49, "0 to 0.3 eV": 0.59, "0 to 1.5 eV": 0.89}, "shares_at_the_fermi_level_percent": {"Nb 4d": 59, "Pd 4d": 21, "Au 5d": 5, "the rest": 15}, "states_at_the_fermi_level_per_eV_per_atom_of_its_element": {"Nb 4d": 1.34, "Pd 4d": 0.24, "Au 5d": 0.11}}, "structure": {"cell": {"a": 4.902, "b": 4.706, "c": 5.527, "beta": 90.05}, "sites": [["Nb", "1a", 0, 0, 0], ["Nb", "1b", 0.3118, 0.5, 0.5141], ["Pd", "1a", 0.0085, 0, 0.511], ["Pd", "1a", 0.501, 0, 0.76], ["Pd", "1b", 0.8229, 0.5, 0.7569], ["Pd", "1b", 0.8266, 0.5, 0.259], ["Au", "1a", 0.5044, 0, 0.2668], ["Au", "1b", 0.3174, 0.5, 0.0091]], "relaxed_in": "r²SCAN", "starting_structure": "a calculated one from the Alexandria database"}, "ground_state": {"method": "r²SCAN", "program": "our DFT code", "energy_above_hull_meV_per_atom": 25, "magnetic_order": "none"}, "notes_on_the_results": {"notes": ["Within 1.5 eV of the Fermi level the density of states, per eV and atom and averaged over about 0.1 eV, is highest (1.63) at +1.30 eV. Within 1.5 eV of the Fermi level it is lowest (0.43) at −0.35 eV."]}, "run_times": {"this_property": ["Our DFT code, r²SCAN single point with density of states (8 atoms, 392 k-points, 2,352-point k-mesh for the density of states): 1.7 min on 16 vCPUs (Intel Xeon)."]}}